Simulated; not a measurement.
{"material": "P4₂/mnm MoO₂(100) on Fd-3m Bi₂Ru₂O₇(111)", "family": "joints between two conductors", "design": {"substrate": "Bi2Ru2O7", "film": "MoO2 P4_2/mnm", "fit": 1}, "method": "One abrupt interface between two stoichiometric slabs in vacuum, at 0 K, with the film strained to the substrate. Indices are on the axes of each space group's standard setting. Each crystal was relaxed beforehand in r²SCAN+rVV10 in VASP. The learned potential PET-MAD ranked its faces and endings, and with D3 chose the arrangement, and but for magnetic metals and some other magnets set the film's thinning and inner displacements and each slab's far face, which DFT holds as they are. r²SCAN+rVV10 in our DFT code (PAW, 480 eV, dipole correction) relaxed up to 6 Å on each side of the interface, and the same atoms of each slab alone, for up to three pairs of endings. The values are those of the pair with the highest work of separation less the cost of its two cuts, which is the potential's less what the bare slabs gain in DFT. That pair's bare substrate is then looked up in a table, made once beforehand, of the slabs that this library's calculations relaxed for the same cut of that face. The lowest in the same cell and on the same k-mesh is taken, unless one on another mesh, or in a smaller cell that tiles this one, is clearly lower. Any with more paired anions is passed over. The table's slab is run as it stands, in this cell and on this k-mesh, and here it's 0.10 J/m² lower than the search's own. So the work of separation, the substrate's bare levels and the contact potential are that slab's. The bare film is the search's own, and may not be its lowest.", "check_against_measurements": {"summary": "The works were compared with published values for 30 pairs. The 6 pairs of solid elements, whose values rest on estimated surface energies, were 0.27 J/m² off (root mean square), but the 24 of a metal on a carbide, nitride or boride, mostly measured as liquid drops and then raised by 28% (the median by which the solid metals' calculated surface energies exceed their liquids' measured surface tensions), were 1.3 J/m² too high on average, and their differences hardly beat predicting none (1.15 against 1.26 J/m²). The work functions of 41 faces, nearly all of elements, were 0.31 eV off, and 0.11 eV too low on average. Works between other compounds, and the distance, are unchecked. About a fifth of the library was added after this comparison: most of its magnets, ordered alloys and semimetals, every crystal of over 24 atoms, and those with Pr, Nd or a noble gas.", "properties": {"work of separation": {"bar": "missed, with an error in a change of 1.18 J/m², against a bar of 0.45 and 1.44 for predicting no change", "least_change_taken_as_resolved": "1.45 J/m²"}, "contact potential": {"bar": "missed, with an error in a change of 0.41 eV, against a bar of 0.30 and 0.82 for predicting no change", "least_change_taken_as_resolved": "0.45 eV"}}}, "warnings": ["MoO₂ is taken to have no magnetic order, and so has no spin here, whether or not r²SCAN would give it a moment.", "Nothing tests how far the two crystals would react in time, or whether this interface could be grown. Other faces, endings or oxygen contents can give very different values."], "caution": "Some of these results are doubtful; see the notes after them.", "substrate": {"formula": "Bi2Ru2O7", "space_group": "Fd-3m", "lattice_lengths_A": [10.266, 10.266, 10.266], "face": "(111)", "cells_in_the_ending": 1, "outer_planes_before_relaxing": "O₄, Bi₃Ru at 1.0 Å, O₄ at 2.0 Å", "on_the_relaxed_bare_face": "each element's outermost atom lies at a depth of 0.0 Å for Bi, 0.1 Å for O and 1.1 Å for Ru", "bare_work_function_eV": 4.89}, "film": {"formula": "MoO2", "space_group": "P4_2/mnm", "lattice_lengths_A": [4.912, 4.912, 2.706], "face": "(100)", "cells_in_the_ending": 1, "outer_planes_before_relaxing": "O, Mo at 1.1 Å, O at 2.1 Å, O at 2.5 Å", "on_the_relaxed_bare_face": "each element's outermost atom lies at a depth of 0.0 Å for O and 1.3 Å for Mo", "note": "The lattice lengths are the unstrained crystal's, and the bare levels the strained film's.", "bare_work_function_eV": 5.84}, "fit": "7 cells of MoO₂(100) on 2 of Bi₂Ru₂O₇(111), with [012] along [10-1], in 91.3 Å² and 193 atoms; the film is strained by +1.4% and −3.2% in the plane and +1.5% along its normal", "values": {"work_of_separation_J_per_m2": 1.5, "shortest_distance_across_A": 1.79, "contact_potential_eV": 0.95}, "standard_errors": {}, "definitions": {"work_of_separation_J_per_m2": "The energy to part the interface into two relaxed slabs, with the film still strained.", "shortest_distance_across_A": "The shortest distance between an atom of the substrate and one of the film.", "contact_potential_eV": "The film's work function less the substrate's, on the bare faces that join."}, "search": ["the learned potential PET-MAD, with D3's dispersion, relaxed 32 placings of 2 pairs of endings, and has a work of separation of 1.17 J/m² for this one, against its own bare slabs", "Bi₂Ru₂O₇ ends, before relaxing and in one cell of its face, in O₄, Bi₃Ru at 1.0 Å, O₄ at 2.0 Å", "MoO₂ ends, before relaxing and in one cell of its face, in O, Mo at 1.1 Å, O at 2.1 Å, O at 2.5 Å"], "other_endings": ["with Bi₂Ru₂O₇ ending in O₃, BiRu₃ at 0.5 Å, O₃ at 0.9 Å, O₄ at 2.5 Å, the search's own cells rank 0.68 J/m² behind in the same DFT, and that pair was taken no further"], "bonding": "shortest distance across 1.79 Å (Mo–O, the film's atom first); contacts within 1.17 times their covalent radii and 0.7 Å of both atoms' shortest: Mo–O 5.5 per nm² at 1.79–1.88 Å, O–Bi 2.2 per nm² at 2.20–2.50 Å, O–Ru 1.1 per nm² at 2.23 Å", "structure": {"cell_A": [[7.259, 0.0, 0.0], [0.0, 12.573, 0.0], [0.0, 0.0, 38.4]], "symbols": "O O O Bi Ru Ru Ru O O O O O O O Bi Bi Bi Ru O O O O O O O Bi Ru Ru Ru O O O O O O O Bi Bi Bi Ru O O O O O O O Bi Ru Ru Ru O O O O O O O Bi Bi Bi Ru O O O O O O O Bi Ru Ru Ru O O O O O O O Bi Bi Bi Ru O O O O O Mo O O Mo O O Mo O O Mo O O Mo O O Mo O O Mo O O Mo O O Mo O O Mo O O Mo O O Mo O O Mo O O Mo O O Mo O O Mo O O Mo O O Mo O O Mo O O Mo O O Mo O O Mo O O Mo O O Mo O O Mo O O Mo O O Mo O O Mo O O Mo O O Mo O O Mo O O Mo O O Mo O O Mo O O Mo O", "substrate_atoms": 88, "positions_from_the_learned_potential_A": [[0.07, 2.6, 7.35], [5.92, 5.05, 7.33], [1.5, 5.06, 7.31], [3.4, 6.18, 7.35], [1.82, 3.17, 7.78], [5.57, 3.22, 7.72], [0.02, 6.28, 7.78], [3.67, 3.84, 7.77], [5.16, 1.26, 7.78], [2.3, 1.33, 8.24], [1.53, 3.34, 9.67], [0.02, 5.95, 9.67], [5.77, 3.33, 9.63], [3.61, 6.28, 9.43], [5.56, 1.07, 10.76], [1.84, 1.06, 10.5], [3.68, 4.29, 10.77], [0.01, 4.2, 10.6], [3.66, 2.12, 11.25], [5.77, 5.01, 11.65], [7.23, 2.48, 11.64], [1.51, 5.06, 11.65], [3.64, 4.51, 13.06], [5.86, 0.83, 13.08], [1.52, 0.89, 13.14], [3.42, 2.13, 13.62], [5.45, 5.24, 13.57], [1.85, 5.23, 13.67], [0.02, 2.12, 13.58], [0.01, 5.93, 14.13], [1.49, 3.34, 13.92], [5.8, 3.33, 14.06], [5.17, 5.32, 15.49], [0.11, 1.83, 15.61], [2.43, 5.45, 15.47], [3.38, 2.33, 15.9], [1.58, 3.08, 16.94], [5.46, 2.97, 16.4], [7.06, 6.12, 16.56], [7.09, 12.5, 16.51], [6.94, 3.21, 18.35], [5.46, 0.88, 17.02], [4.54, 4.93, 18.0], [1.58, 1.17, 17.97], [3.7, 8.88, 7.35], [2.29, 11.34, 7.33], [5.13, 11.35, 7.31], [7.03, 12.47, 7.35], [5.45, 9.46, 7.78], [1.94, 9.51, 7.72], [3.65, 12.56, 7.78], [0.04, 10.13, 7.77], [1.53, 7.54, 7.78], [5.93, 7.62, 8.24], [5.16, 9.62, 9.67], [3.65, 12.24, 9.67], [2.14, 9.61, 9.63], [7.24, 12.57, 9.43], [1.93, 7.36, 10.76], [5.47, 7.35, 10.5], [0.05, 10.58, 10.77], [3.64, 10.49, 10.6], [0.03, 8.41, 11.25], [2.14, 11.3, 11.65], [3.6, 8.77, 11.64], [5.14, 11.35, 11.65], [7.25, 10.87, 13.05], [2.08, 7.17, 13.1], [4.94, 7.05, 13.29], [0.24, 8.33, 13.71], [1.78, 11.55, 13.63], [5.45, 11.54, 13.54], [3.62, 8.4, 13.62], [3.62, 12.27, 14.18], [5.04, 9.66, 14.0], [2.12, 9.62, 13.93], [1.32, 11.93, 15.48], [3.39, 7.94, 15.65], [5.84, 11.64, 15.39], [0.49, 8.06, 15.94], [5.59, 9.54, 16.31], [2.15, 9.0, 17.18], [3.46, 12.5, 16.45], [3.8, 6.21, 16.56], [3.63, 10.37, 16.49], [2.72, 6.88, 18.12], [6.74, 11.04, 17.59], [5.33, 7.22, 17.09], [5.39, 3.51, 31.09], [6.27, 2.44, 29.78], [0.32, 6.04, 28.95], [7.11, 3.41, 28.44], [6.77, 5.12, 27.32], [1.27, 5.04, 26.35], [5.93, 4.14, 25.92], [6.27, 2.44, 24.87], [0.36, 6.08, 23.82], [7.07, 3.36, 23.38], [6.86, 4.99, 22.36], [1.28, 5.08, 21.29], [5.88, 4.09, 20.78], [6.19, 2.35, 19.75], [0.31, 6.33, 18.97], [0.2, 1.71, 31.09], [1.09, 0.64, 29.78], [2.39, 4.25, 28.95], [1.93, 1.61, 28.44], [1.59, 3.32, 27.32], [3.34, 3.25, 26.35], [0.74, 2.34, 25.92], [1.08, 0.64, 24.87], [2.44, 4.3, 23.84], [1.92, 1.59, 23.39], [1.56, 3.34, 22.28], [3.34, 3.33, 21.36], [0.79, 2.28, 20.78], [1.35, 0.49, 19.8], [2.25, 4.18, 18.94], [3.31, 5.31, 31.09], [4.2, 4.23, 29.78], [5.51, 7.84, 28.95], [5.04, 5.21, 28.44], [4.7, 6.91, 27.32], [6.45, 6.84, 26.35], [3.86, 5.93, 25.92], [4.19, 4.23, 24.87], [5.54, 7.91, 23.86], [5.06, 5.22, 23.33], [4.58, 7.0, 22.42], [6.34, 6.79, 21.45], [3.87, 6.05, 20.79], [4.05, 4.41, 19.71], [6.48, 8.74, 18.64], [6.42, 8.9, 31.09], [0.05, 7.83, 29.78], [1.36, 11.43, 28.95], [0.89, 8.8, 28.44], [0.55, 10.51, 27.32], [2.31, 10.43, 26.35], [6.97, 9.53, 25.92], [0.04, 7.83, 24.87], [1.41, 11.48, 23.93], [0.96, 8.82, 23.38], [0.48, 10.65, 22.48], [2.31, 10.45, 21.54], [7.08, 9.59, 21.02], [7.19, 7.79, 20.13], [1.78, 11.36, 18.8], [1.24, 7.1, 31.09], [2.12, 6.03, 29.78], [3.43, 9.63, 28.95], [2.96, 7.0, 28.44], [2.63, 8.71, 27.32], [4.38, 8.64, 26.35], [1.78, 7.73, 25.92], [2.12, 6.03, 24.87], [3.5, 9.68, 23.85], [2.9, 6.97, 23.43], [2.73, 8.63, 22.41], [4.45, 8.66, 21.34], [1.77, 7.76, 20.78], [2.19, 5.98, 19.73], [3.76, 9.8, 19.03], [4.35, 10.69, 31.09], [5.23, 9.62, 29.78], [6.54, 0.65, 28.95], [6.08, 10.59, 28.44], [5.74, 12.3, 27.32], [0.23, 12.23, 26.35], [4.89, 11.32, 25.92], [5.23, 9.62, 24.87], [6.62, 0.69, 23.88], [6.03, 10.6, 23.44], [5.89, 12.3, 22.39], [0.4, 12.27, 21.38], [5.03, 11.35, 20.77], [5.4, 9.55, 19.97], [6.66, 0.69, 19.36], [2.27, 12.49, 31.09], [3.16, 11.42, 29.78], [4.47, 2.45, 28.95], [4.0, 12.39, 28.44], [3.66, 1.53, 27.32], [5.42, 1.45, 26.35], [2.82, 0.54, 25.92], [3.15, 11.42, 24.87], [4.5, 2.52, 23.89], [4.05, 12.46, 23.33], [3.64, 1.68, 22.42], [5.42, 1.47, 21.53], [2.96, 0.62, 20.9], [3.08, 11.35, 20.14], [4.49, 2.5, 19.13]], "relaxed_positions_A": [[0.07, 2.6, 7.35], [5.92, 5.05, 7.33], [1.5, 5.06, 7.31], [3.4, 6.18, 7.35], [1.82, 3.17, 7.78], [5.57, 3.22, 7.72], [0.02, 6.28, 7.78], [3.67, 3.84, 7.77], [5.16, 1.26, 7.78], [2.3, 1.33, 8.24], [1.53, 3.34, 9.67], [0.02, 5.95, 9.67], [5.77, 3.33, 9.63], [3.61, 6.28, 9.43], [5.56, 1.07, 10.76], [1.84, 1.06, 10.5], [3.68, 4.29, 10.77], [0.01, 4.2, 10.6], [3.66, 2.12, 11.25], [5.77, 5.01, 11.65], [7.23, 2.48, 11.64], [1.51, 5.06, 11.65], [3.65, 4.52, 13.09], [5.78, 0.88, 13.07], [1.39, 0.77, 13.22], [3.57, 2.25, 13.64], [5.47, 5.27, 13.56], [1.84, 5.22, 13.65], [0.05, 2.07, 13.59], [0.02, 5.92, 14.09], [1.48, 3.35, 13.9], [5.78, 3.31, 14.09], [5.21, 5.53, 15.46], [0.06, 1.66, 15.65], [2.34, 5.57, 15.55], [3.56, 2.79, 15.83], [1.85, 3.5, 16.98], [5.62, 3.05, 16.39], [7.12, 6.22, 16.55], [6.83, 12.58, 16.69], [7.21, 3.61, 18.39], [5.16, 0.96, 16.99], [4.73, 5.13, 18.0], [2.38, 1.72, 18.19], [3.7, 8.88, 7.35], [2.29, 11.34, 7.33], [5.13, 11.35, 7.31], [7.03, 12.47, 7.35], [5.45, 9.46, 7.78], [1.94, 9.51, 7.72], [3.65, 12.56, 7.78], [0.04, 10.13, 7.77], [1.53, 7.54, 7.78], [5.93, 7.62, 8.24], [5.16, 9.62, 9.67], [3.65, 12.24, 9.67], [2.14, 9.61, 9.63], [7.24, 12.57, 9.43], [1.93, 7.36, 10.76], [5.47, 7.35, 10.5], [0.05, 10.58, 10.77], [3.64, 10.49, 10.6], [0.03, 8.41, 11.25], [2.14, 11.3, 11.65], [3.6, 8.77, 11.64], [5.14, 11.35, 11.65], [7.26, 10.85, 13.02], [2.12, 7.15, 13.08], [4.99, 7.07, 13.16], [0.18, 8.28, 13.64], [1.79, 11.52, 13.59], [5.43, 11.54, 13.56], [3.65, 8.38, 13.58], [3.61, 12.17, 14.05], [5.08, 9.64, 13.97], [2.09, 9.59, 14.12], [1.29, 11.51, 15.76], [3.6, 8.11, 15.61], [6.07, 11.74, 15.28], [0.39, 8.12, 15.81], [5.46, 9.47, 16.23], [1.98, 9.6, 16.62], [3.17, 12.76, 16.34], [3.91, 6.42, 16.56], [3.8, 10.76, 16.51], [2.91, 6.98, 18.12], [6.3, 11.1, 17.97], [5.44, 7.42, 17.25], [5.61, 3.76, 30.95], [6.5, 2.69, 29.64], [0.55, 6.29, 28.82], [7.34, 3.66, 28.31], [7.0, 5.37, 27.19], [1.49, 5.29, 26.21], [6.15, 4.39, 25.79], [6.49, 2.69, 24.73], [0.58, 6.32, 23.71], [7.29, 3.61, 23.29], [7.08, 5.23, 22.21], [1.53, 5.34, 21.23], [6.11, 4.34, 20.71], [6.56, 2.49, 19.62], [0.48, 6.39, 18.97], [0.42, 1.96, 30.95], [1.31, 0.89, 29.64], [2.62, 4.5, 28.82], [2.15, 1.86, 28.31], [1.81, 3.57, 27.19], [3.57, 3.5, 26.21], [0.97, 2.59, 25.79], [1.3, 0.89, 24.73], [2.64, 4.55, 23.72], [2.19, 1.87, 23.27], [1.74, 3.64, 22.21], [3.52, 3.51, 21.29], [0.97, 2.55, 20.71], [1.66, 0.79, 19.65], [2.5, 4.38, 18.89], [3.54, 5.56, 30.95], [4.42, 4.48, 29.64], [5.73, 8.09, 28.82], [5.26, 5.46, 28.31], [4.92, 7.16, 27.19], [6.68, 7.09, 26.21], [4.08, 6.18, 25.79], [4.42, 4.48, 24.73], [5.75, 8.14, 23.75], [5.28, 5.47, 23.22], [4.81, 7.3, 22.27], [6.58, 7.07, 21.34], [4.12, 6.28, 20.7], [4.35, 4.59, 19.68], [7.13, 8.92, 18.45], [6.65, 9.15, 30.95], [0.27, 8.07, 29.64], [1.58, 11.68, 28.82], [1.11, 9.05, 28.31], [0.78, 10.76, 27.19], [2.53, 10.68, 26.21], [7.19, 9.78, 25.79], [0.27, 8.07, 24.73], [1.63, 11.76, 23.72], [1.14, 9.1, 23.23], [0.68, 10.88, 22.29], [2.5, 10.68, 21.32], [7.23, 9.84, 20.8], [7.46, 7.95, 19.96], [2.07, 11.7, 18.53], [1.46, 7.35, 30.95], [2.35, 6.28, 29.64], [3.66, 9.88, 28.82], [3.19, 7.25, 28.31], [2.85, 8.96, 27.19], [4.6, 8.88, 26.21], [2.01, 7.98, 25.79], [2.34, 6.28, 24.73], [3.71, 9.93, 23.73], [3.14, 7.24, 23.32], [3.01, 8.91, 22.24], [4.7, 8.96, 21.26], [1.97, 7.99, 20.7], [2.42, 6.21, 19.66], [4.07, 9.9, 19.0], [4.57, 10.94, 30.95], [5.46, 9.87, 29.64], [6.77, 0.9, 28.82], [6.3, 10.84, 28.31], [5.96, 12.55, 27.19], [0.46, 12.48, 26.21], [5.12, 11.57, 25.79], [5.45, 9.87, 24.73], [6.85, 0.94, 23.71], [6.27, 10.84, 23.31], [6.12, 12.53, 22.21], [0.57, 12.5, 21.13], [5.25, 11.62, 20.57], [5.81, 10.03, 19.45], [7.1, 0.96, 18.68], [2.5, 12.74, 30.95], [3.39, 11.67, 29.64], [4.69, 2.7, 28.82], [4.23, 12.64, 28.31], [3.89, 1.78, 27.19], [5.64, 1.7, 26.21], [3.04, 0.79, 25.79], [3.38, 11.67, 24.73], [4.75, 2.76, 23.74], [4.27, 12.67, 23.25], [3.95, 1.84, 22.27], [5.71, 1.7, 21.31], [3.19, 0.76, 20.88], [3.32, 11.6, 19.95], [4.83, 2.72, 19.09]], "largest_force_eV_per_A": 0.161}, "notes_on_the_results": {"warnings": ["The joined cell has rearranged, moving an atom of O in Bi₂Ru₂O₇ by 1.4 Å and an atom of O in MoO₂ by 1.5 Å, and another search could end elsewhere.", "The crystals have begun to react or mix, and the values include that. These atoms have lost at least half of their shortest bonds to their own crystal, and are bonded to the other: 1 O of Bi₂Ru₂O₇ (from Ru to Mo).", "Alone, the slab of Bi₂Ru₂O₇ has rearranged, moving an atom of Bi by 1.3 Å. Its bare levels are that slab's, and the work is measured against it.", "In the joined cell, through much of the slab of Bi₂Ru₂O₇, some distances between neighbours have changed by about 0.3 Å beyond any strain, so it may no longer have the structure that is named.", "The method joins the film to the table's slab again only where under 0.5 J/m² of work is left, so this joined cell is the search's own, and may not be the lowest. A lower one would have a higher work, and could have another line-up and dipole.", "The comparison with measurements had each search's own bare slabs and joined cell, so it doesn't test a work that is found this way."]}, "run_times": ["structure search with the learned potential PET-MAD and D3 (193 atoms): 797 s on 16 vCPUs (AMD EPYC).", "r²SCAN+rVV10 relaxation of a slab in our DFT code, 6 runs (88 to 193 atoms): 110 to 1,854 s each on 16 vCPUs (AMD EPYC, Intel Xeon).", "r²SCAN+rVV10 single point of a slab in our DFT code, 2 runs (193 atoms): 311 to 439 s each on 60 vCPUs (AMD EPYC, Intel Xeon).", "r²SCAN+rVV10 single point of a slab in our DFT code, 3 runs (88 to 105 atoms): 139 to 242 s each on 16 vCPUs (AMD EPYC, Intel Xeon).", "r²SCAN+rVV10 single point of the table's slab in our DFT code (88 atoms): 142 s on 16 vCPUs (AMD EPYC)."]}